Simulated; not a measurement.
{"formula": "P4S7", "space_group": "P2_1/c", "property": "relaxed structure and formation energy", "method": {"name": "r²SCAN+rVV10", "program": "dft", "known_error": "On crystals of molecules or chains in our tests, it missed measured formation enthalpies by 0.07 eV per atom and volumes by 3% on average. Its competing phases and elements may have used any of our builds. Put on one zero, their energies agreed within 0.13 meV per atom in nine of ten, but about one magnetic run in fifty ended in another state."}, "notes": ["The hull is built from a list of measured and predicted phases of these elements, in the same method. Most of those were relaxed by a learned potential and then loosely by DFT, which in a few left the potential's cell as it was.", "The cohesive energy is relative to free atoms, and not to free molecules.", "A label such as P1 counts that element's sites, in the structure's order.", "Our list of phases has no other structure of this formula, so none was compared.", "In a crystal of molecules, the gap in r²SCAN+rVV10 was typically 35 to 45% narrower than by G₀W₀ in our tests."], "values": {"formation_energy_eV_per_atom": -0.223, "energy_above_hull_meV_per_atom": 0, "cohesive_energy_eV_per_atom": 3.47, "band_gap_eV": 2.68, "gap_is_direct": false, "least_direct_gap_eV": 2.73, "density_g_per_cm3": 2.21, "volume_Å3_per_atom": 23.75, "magnetic_order": "none", "dimensions_of_bonding": 0, "is_polar": false, "nearest_neighbours_Å": {"P–S": 1.93}, "neighbours": {"P1 and P3": "4 S at 1.93 to 2.13 Å", "P2 and P4": "2 S at 2.12 to 2.13 Å (104 to 105° apart) and 1 P at 2.36 Å", "S1, S2, S4, S5 and S6": "2 P at 2.09 to 2.13 Å (102 to 110° apart)", "S3 and S7": "1 P at 1.93 Å"}, "lowest_mixture_of_other_formulas": [{"formula": "P4S6", "space_group": "P2_1/c", "share_of_atoms": 0.606, "formation_energy_eV_per_atom": -0.202, "structure_is_from": "the Materials Project"}, {"formula": "P4S9", "space_group": "P2_1/c", "share_of_atoms": 0.394, "formation_energy_eV_per_atom": -0.213, "structure_is_from": "the Materials Project"}], "energy_above_that_mixture_meV_per_atom": -16}, "measured": ["Measured: density 2.19 g/cm³.", "Measured: density 2.19 g/cm³ (α, 290 K, monoclinic).", "Measured: density 2.19 g/cm³ (monoclinic, 290 K).", "Measured: formation enthalpy -257.4 kJ/mol, or -0.2425 eV/atom (298 K).", "Measured: formation enthalpy -323.3 kJ/mol (298 K)."], "structure": {"cell": {"a": 6.774, "b": 17.381, "c": 10.914, "beta": 125.59}, "sites": [["P", "4e", 0.0001, 0.0396, 0.2282], ["P", "4e", 0.1172, 0.2081, 0.1456], ["P", "4e", 0.4176, 0.1675, 0.5051], ["P", "4e", 0.432, 0.1196, 0.2193], ["S", "4e", 0.1752, 0.6342, 0.4147], ["S", "4e", 0.1755, 0.0758, 0.4552], ["S", "4e", 0.214, 0.044, 0.8081], ["S", "4e", 0.2248, 0.2424, 0.854], ["S", "4e", 0.2657, 0.012, 0.1943], ["S", "4e", 0.3371, 0.6361, 0.0438], ["S", "4e", 0.4201, 0.6948, 0.7855]], "relaxed_in": "r²SCAN+rVV10", "before_relaxation": {"source": "a calculated one from the Materials Project", "space_group": "P2_1/c", "cell": {"a": 6.994, "b": 17.828, "c": 11.165, "beta": 125.17}, "sites": [["P", "4e", 0.0066, 0.0422, 0.2297], ["P", "4e", 0.1157, 0.2067, 0.1475], ["P", "4e", 0.4101, 0.1677, 0.4975], ["P", "4e", 0.4193, 0.121, 0.2167], ["S", "4e", 0.1631, 0.6341, 0.4093], ["S", "4e", 0.1784, 0.0781, 0.45], ["S", "4e", 0.1972, 0.039, 0.8026], ["S", "4e", 0.2224, 0.2449, 0.8501], ["S", "4e", 0.2608, 0.0162, 0.1932], ["S", "4e", 0.3567, 0.6378, 0.0545], ["S", "4e", 0.4344, 0.6938, 0.7995]]}}, "notes_on_the_results": {"notes": ["DFT reaches this structure both by itself and after a learned potential has taken the relaxation's first steps. No distortion of lower symmetry was looked for, except any that an order of spins or orbitals brings, so the crystal may be unstable against one.", "Through their 4 S, P1 and P3 each share corners with 3 P (P–S–P 102 to 110°). Through their 2 S, P2 and P4 each share corners with 2 P (P–S–P 102 to 103°).", "The strongest bonds, judged by their lengths, form separate P₄S₇ groups, and the shortest contact between those is P–S at 3.24 Å.", "The formation energy is relative to black P (measured enthalpies usually start from red P or else from white P, which lies higher) and orthorhombic S₈.", "The relaxed crystal is itself among the listed phases, one from the Materials Project, and the Materials Project or the COD lists a sample in its space group.", "No moments survive from a start with parallel spins.", "The band gap is indirect, from a point near k = (0.16, 0.04, 0.11) to a point near k = (0.45, 0, −0.85). The least direct gap lies at a point near k = (0.41, 0, −0.1). Here k is in the reciprocal axes of the conventional cell."]}, "run_times": {"relaxation_and_ground_state": ["The learned potential PET-MAD, first guess at the structure, which DFT may not use (44 atoms): 17 s on 4 vCPUs (AMD EPYC).", "r²SCAN+rVV10 single point (44 atoms, 8 k-points, spin-polarised): 16 s on 16 vCPUs (Intel Xeon).", "r²SCAN+rVV10 single point (44 atoms, 8 k-points, spin-polarised): 80 s on 4 vCPUs (Intel Xeon).", "r²SCAN+rVV10 relaxation, 3 runs (44 atoms): from 37 s (6 k-points, 5 steps) to 2.3 min (8 k-points, 9 steps) on 4 vCPUs (Intel Xeon), summing to 4.0 min.", "r²SCAN+rVV10 relaxation (44 atoms, 48 k-points, 2 steps): 3 s on one H100 GPU.", "r²SCAN+rVV10 single point with band energies (44 atoms, 12 k-points, bands at 32 k-points): 3 s on one H100 GPU.", "r²SCAN+rVV10 single point with band energies, 2 runs (44 atoms, 12 k-points): 22 s (bands at 47 k-points) and 23 s (bands at 49 k-points) on 16 vCPUs (AMD EPYC).", "Together these used 39 vCPU-minutes and 7 s of an H100."]}}